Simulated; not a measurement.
{"formula": "WO3", "space_group": "Cmcm", "property": "Bader charges", "method": {"name": "r²SCAN, with Bader's analysis of the density", "program": "our DFT code", "known_error": "In our tests on over 100 crystals, our DFT code's and VASP's mean charges of an element differed by 0.01 e in the median, and by about 0.3 e at most, in perchlorates, where our DFT code's match a calculation with all the electrons."}, "notes": ["Sites are numbered by element in the order of the structure's list, and are given only where an element's atoms differ by 0.05 e or more.", "A Bader charge is not an oxidation state: in a salt it's usually smaller, and in an alloy it also counts how the atoms share the space.", "Our own script averages the atoms' charges, and gives any maximum of the density on a bond between two like atoms of a non-metal or metalloid to those atoms.", "The values leave out spin–orbit coupling.", "The remaining notes are on the crystal's structure and ground state.", "The gap in r²SCAN is typically 20 to 30% too narrow, by our tests.", "With spin–orbit coupling a gap in r²SCAN is usually too narrow, so it needn't be nearer the real one than the gap without."], "structure": {"cell": {"a": 5.469, "b": 5.505, "c": 7.431}, "sites": [["W", "4c", 0, 0.0637, 0.25], ["O", "4a", 0, 0, 0], ["O", "8g", 0.2526, 0.7699, 0.25]], "relaxed_in": "r²SCAN", "starting_structure": "a calculated one from the Materials Project"}, "values": {"mean_charges_e": {"W": 3.19, "O": -1.06}, "charges_of_unlike_sites_e": {"O1": -1.11, "O2": -1.04}, "mean_basin_volumes_Å3": {"W": 9.0, "O": 15.0}}, "ground_state": {"method": "r²SCAN", "program": "our DFT code", "energy_above_hull_meV_per_atom": 0, "magnetic_order": "none"}, "notes_on_the_results": {"notes": ["The basins leave out 4% of the cell, where the density is under 0.001 electrons per bohr³."]}, "run_times": {"this_property": ["Our DFT code, r²SCAN single point with Bader charges (8 atoms, 392 k-points): 12 s on 4 vCPUs (AMD EPYC)."]}}